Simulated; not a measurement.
{"formula": "TaFe4Ag", "space_group": "F-43m", "property": "Bader charges", "method": {"name": "r²SCAN, with Bader's analysis of the density", "program": "our DFT code", "known_error": "In our tests on over 100 crystals, our DFT code's and VASP's mean charges of an element differed by 0.01 e in the median, and by about 0.3 e at most, in perchlorates, where our DFT code's match a calculation with all the electrons."}, "notes": ["A Bader charge is not an oxidation state: in a salt it's usually smaller, and in an alloy it also counts how the atoms share the space.", "Our own script averages the atoms' charges, and gives any maximum of the density on a bond between two like atoms of a non-metal or metalloid to those atoms.", "Electrons between the atoms, as in an electride, count as an atom's unless the density has a maximum there.", "The values leave out spin–orbit coupling.", "The remaining notes are on the crystal's structure and ground state.", "r²SCAN puts the magnetic metals Cr, Fe and Co too low in energy beside many of their compounds, so one that has been made can seem unstable, most of all where that element is among its competing phases.", "The magnetic orders were compared without spin–orbit coupling, which is strong on Ta, and can change which is lowest.", "r²SCAN can give a metal moments that are too large, or that the real one lacks, and can choose the wrong order."], "structure": {"cell": {"a": 6.859}, "sites": [["Ta", "4a", 0, 0, 0], ["Fe", "16e", 0.6262, 0.6262, 0.6262], ["Ag", "4c", 0.25, 0.25, 0.25]], "relaxed_in": "r²SCAN", "starting_structure": "a calculated one from the Alexandria database"}, "values": {"mean_charges_e": {"Ta": 1.06, "Fe": -0.16, "Ag": -0.43}, "mean_basin_volumes_Å3": {"Ta": 15.2, "Fe": 12.2, "Ag": 16.7}}, "ground_state": {"method": "r²SCAN", "program": "our DFT code", "energy_above_hull_meV_per_atom": 164, "magnetic_order": "ferrimagnetic"}, "run_times": {"this_property": ["Our DFT code, r²SCAN single point with Bader charges (6 atoms, 10×10×10 k-mesh, spin-polarised): 56 s on 4 vCPUs (Intel Xeon)."]}}